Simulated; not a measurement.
{"formula": "La2RuAl3", "space_group": "R-3m", "property": "Bader charges", "method": {"name": "r²SCAN, with Bader's analysis of the density", "program": "our DFT code", "known_error": "In our tests on over 100 crystals, our DFT code's and VASP's mean charges of an element differed by 0.01 e in the median, and by about 0.3 e at most, in perchlorates, where our DFT code's match a calculation with all the electrons."}, "notes": ["A Bader charge is not an oxidation state: in a salt it's usually smaller, and in an alloy it also counts how the atoms share the space.", "Our own script averages the atoms' charges, and gives any maximum of the density on a bond between two like atoms of a non-metal or metalloid to those atoms.", "Electrons between the atoms, as in an electride, count as an atom's unless the density has a maximum there."], "values": {"mean_charges_e": {"La": 1.13, "Ru": -1.76, "Al": -0.17}, "mean_basin_volumes_Å3": {"La": 22.1, "Ru": 26.3, "Al": 18.2}}, "structure": {"cell": {"a": 5.618, "c": 13.73}, "sites": [["La", "6c", 0, 0, 0.3739], ["Ru", "3a", 0, 0, 0], ["Al", "9d", 0.5, 0, 0.5]], "relaxed_in": "r²SCAN", "starting_structure": "a calculated one from the Alexandria database"}, "ground_state": {"method": "r²SCAN", "program": "our DFT code", "energy_above_hull_meV_per_atom": 71, "magnetic_order": "none"}, "notes_on_the_results": {"notes": ["The remaining notes are on the crystal's structure and ground state.", "The crystal lies 71 meV per atom above another structure of this formula, one from Alexandria in space group P6_3/mmc."]}, "run_times": {"this_property": ["Our DFT code, r²SCAN single point with Bader charges (6 atoms, 9×9×9 k-mesh): 13 s on 4 vCPUs (Intel Xeon)."]}}